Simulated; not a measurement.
{"formula": "Y6P2Se3S", "space_group": "C2/m", "property": "surface energy and work function", "of": {"face": "(1 0 0)", "terminations": ["YPSe, with Y at 0.12 Å beneath it as cut", "Y, with SeS at 0.11 Å beneath it as cut"]}, "method": {"name": "r²SCAN on a slab", "program": "dft", "known_error": "In our r²SCAN tests, work functions were 0.2 eV too low on average and up to 0.7 (37 faces of 16 crystals), and five elements' mean surface energies within 21% of measurement; compounds' are untested."}, "notes": ["The surface stress is rough: in our test on one face of a metal, it went from 0.8 to 1.9 N/m with the mesh and the thickness.", "The cut breaks 6.2 Y–Se (2.94 to 2.95 Å), 3.1 Y–P (2.73 Å) and 3.1 Y–S (2.80 Å) bonds per nm², for the two new faces together.", "The slab's two sides differ, so its energy and stress are their means, and any pair of numbers is in the order of the terminations.", "The slab is bare and stoichiometric. A learned potential (PET-OMat) chose its cut and starting positions, from which r²SCAN relaxed it, with its middle held. A reconstruction may have been missed, and no other thickness was tried."], "values": {"mean_surface_energy_J_per_m2": 0.69, "work_function_eV": [2.82, 2.24], "mean_tensile_surface_stress_averaged_over_directions_N_per_m": 1.5, "outer_atoms_move_out_from_slab_middle_A": [{"Y": -0.17, "Se": 0.12, "P": 0.08}, {"Y": -0.28}]}, "structure": {"cell": {"a": 17.652, "b": 4.007, "c": 8.115, "beta": 104.4}, "sites": [["Y", "4i", 0.1639, 0, 0.599], ["Y", "4i", 0.1724, 0, 0.0704], ["Y", "4i", 0.4935, 0, 0.2597], ["P", "4i", 0.3339, 0, 0.168], ["Se", "2a", 0, 0, 0], ["Se", "4i", 0.3348, 0, 0.6661], ["S", "2c", 0, 0, 0.5]], "relaxed_in": "r²SCAN", "starting_structure": "a calculated one from the Alexandria database", "slab": {"atoms": 24, "thickness_A": 17.1, "surface_cell": {"a": 4.01, "b": 8.11, "gamma": 90.0}}}, "ground_state": {"method": "r²SCAN", "program": "dft", "energy_above_hull_meV_per_atom": 3, "magnetic_order": "none"}, "run_times": {"this_property": ["The learned potential PET-OMat, first guess at the structure, which DFT may not use (12 atoms): 9 s on 4 vCPUs (AMD EPYC).", "The learned potential PET-OMat, screening and relaxations of candidate slabs, 3 runs (at most 112 atoms): from 25 s (1 face) to 2.7 min (16 faces) on 16 vCPUs (Intel Xeon), summing to 3.8 min.", "r²SCAN relaxation in a fixed cell, 4 runs (cell with vacuum): from 36 s (24 atoms, 45 k-points, 5 steps) to 70 s (48 atoms, 27 k-points, 5 steps) on 16 vCPUs, summing to 4.0 min.", "r²SCAN single point, 8 runs: from 43 s (24 atoms, 98 k-points, cell with vacuum) to 91 s (48 atoms, 56 k-points, cell with vacuum) on 16 vCPUs, summing to 8.5 min.", "Together these used 4.3 vCPU-hours.", "These runs were for 4 cuts of its faces together."]}}